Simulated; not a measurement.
{"formula": "CaMg(AsO4)F", "space_group": "C2/c", "property": "lattice thermal conductivity", "of": {"temperature_K": 300}, "method": {"name": "the phonons' Boltzmann equation with three-phonon, four-phonon and isotope scattering, and wave-like tunnelling between branches, on forces from r²SCAN", "program": "The DFT code, phono3py 4.13 and FourPhonon 1.3, with our own scripts for the force constants", "known_error": "In our test of r²SCAN near 300 K on 44 crystals that are bonded in three dimensions, it lay typically 13% above single crystals' measured values and 50% above polycrystals', and one in ten was off by a factor of 2."}, "notes": ["The conductivity is a mean over directions, for the perfect lattice as it is at 0 K, whether or not that survives to this temperature.", "The force constants were fitted to the forces in 86 randomly displaced supercells, with Born charges found by perturbation theory with r²SCAN.", "The strongest bonds set the cubic forces' share, which says little of a loosely held atom.", "The carriers' medians are weighted by the heat that each mode carries, and that of the free path needn't be the product of the other two. These medians follow whichever modes still carry the heat, so more scattering can raise them.", "Branches are counted from the lowest at each wavevector.", "The phonons' mesh has 490 wavevectors, and a listed mode's share of the heat is that of all its equivalent wavevectors together. The modes nearest Γ also stand for the longer waves that the mesh misses, so their shares, and those of the lowest frequencies, depend on the mesh. The four-phonon rates are sampled at random, so the lifetime and share of a mode that is scattered mostly that way can be far off.", "Tunnelling between branches is in the conductivity, and is left out of the shares of the heat and of the medians.", "The grains' walls are taken to scatter every phonon. The values by axis within one grain have the bulk crystal's tunnelling.", "An element's sites are numbered in the order in which the structure lists them.", "Wavevectors q are in the reciprocal axes of the conventional cell. After ≡ comes the shortest equivalent one.", "The remaining notes are on the crystal's structure and ground state.", "The gap in r²SCAN is typically 20 to 30% too narrow, by our tests."], "structure": {"cell": {"a": 6.698, "b": 8.944, "c": 7.066, "beta": 113.42}, "sites": [["Ca", "4e", 0, 0.3322, 0.25], ["Mg", "4a", 0, 0, 0], ["As", "4e", 0, 0.6787, 0.25], ["O", "8f", 0.1133, 0.2151, 0.6203], ["O", "8f", 0.179, 0.438, 0.9231], ["F", "4e", 0, 0.0818, 0.25]], "relaxed_in": "r²SCAN", "starting_structure": "a measured one from the Crystallography Open Database"}, "values": {"conductivity_W_per_m_K": 2.4, "conductivity_by_axis_W_per_m_K": {"a": 2.6, "b": 2.3, "c": 2.2}, "principal_conductivities_W_per_m_K": [2.2, 2.3, 2.8], "isotopically_pure_conductivity_W_per_m_K": 2.4, "conductivity_in_100_nm_grains_W_per_m_K": 2.2, "conductivity_by_axis_within_one_100_nm_grain_W_per_m_K": {"a": 2.4, "b": 2.1, "c": 2.0}, "frequency_below_which_heat_is_carried_in_100_nm_grains_cm-1": {"50%": 115, "90%": 396}, "percent_of_heat_by_the_lowest_three_branches_in_100_nm_grains": 41, "lattice_thermal_diffusivity_mm2_per_s": 0.95, "isochoric_heat_capacity_MJ_per_m3_K": 2.55, "heat_carriers": {"median_free_path_nm": 3.5, "median_speed_km_per_s": 2.8, "median_lifetime_ps": 1.3, "percent_of_heat_capacity_that_carries_half_the_heat": 2.7}, "frequency_below_which_heat_is_carried_cm-1": {"50%": 106, "90%": 377}, "percent_of_heat_by_frequency_cm-1": {"0 to 50": 27, "50 to 100": 22, "100 to 150": 17, "150 to 200": 9, "200 to 250": 5, "250 to 300": 5, "300 to 350": 4, "350 to 400": 3, "400 to 450": 3, "450 to 500": 2, "over 500": 3}, "percent_of_heat_by_branch": {"1": 15, "2": 21, "3": 10, "4": 7, "5": 6, "6": 2, "7 to 48": 39}, "modes_that_carry_the_most_heat": [{"branch": 2, "at": "q = (0, 0, 1/7)", "equivalent_wavevectors": 2, "frequency_cm-1": 28, "speed_km_per_s": 4.3, "lifetime_ps": 30, "percent_of_heat": 4.7}, {"branch": 1, "at": "q = (1/7, 0, 0)", "equivalent_wavevectors": 2, "frequency_cm-1": 25, "speed_km_per_s": 3.2, "lifetime_ps": 29, "percent_of_heat": 2.6}, {"branch": 2, "at": "q = (1/7, 1/5, 0)", "equivalent_wavevectors": 4, "frequency_cm-1": 48, "speed_km_per_s": 4.3, "lifetime_ps": 7.2, "percent_of_heat": 2.1}, {"branch": 2, "at": "q = (0, 1/5, 0)", "equivalent_wavevectors": 2, "frequency_cm-1": 28, "speed_km_per_s": 3.7, "lifetime_ps": 15, "percent_of_heat": 1.9}, {"branch": 3, "at": "q = (1/7, 0, −1/7)", "equivalent_wavevectors": 2, "frequency_cm-1": 48, "speed_km_per_s": 5.5, "lifetime_ps": 5.6, "percent_of_heat": 1.5}, {"branch": 3, "at": "q = (0, 0, 1/7)", "equivalent_wavevectors": 2, "frequency_cm-1": 44, "speed_km_per_s": 5.6, "lifetime_ps": 5.1, "percent_of_heat": 1.4}, {"branch": 2, "at": "q = (1/7, 1/5, −1/7)", "equivalent_wavevectors": 4, "frequency_cm-1": 44, "speed_km_per_s": 3.9, "lifetime_ps": 5.5, "percent_of_heat": 1.2}, {"branch": 2, "at": "q = (0, 1/5, 1/7)", "equivalent_wavevectors": 4, "frequency_cm-1": 40, "speed_km_per_s": 3.7, "lifetime_ps": 5.6, "percent_of_heat": 1.2}], "heat_capacity_weighted_anharmonic_linewidth_percent_of_frequency": 4.0, "cubic_forces_at_classical_thermal_displacements_percent_of_harmonic": 16, "four_phonon_percent_of_heat_carrying_phonons_scattering": 16, "tunnelling_percent_of_conductivity": 24}, "ground_state": {"method": "r²SCAN", "program": "dft", "energy_above_hull_meV_per_atom": 0, "magnetic_order": "none"}, "notes_on_the_results": {"notes": ["The direction of the lowest principal value lies 8° from c.", "The conductivity would be 21% higher without four-phonon scattering, and 3% lower in the relaxation-time approximation.", "Our own correction for the longest sound waves, which phono3py's mesh samples poorly, gives 8% of the conductivity.", "Tunnelling isn't calculated again for the mean values without four-phonon scattering, with one isotope of each element and in grains, but is held at 0.57 W/(m K).", "By the fitted force constants, the lowest optical mode at Γ is 54 cm⁻¹, with 61% of its kinetic energy on Ca and 31% on O (24% on O2); and the lowest mode of the waves that double the cell, at the zone-boundary point q = (1, 0, 0) ≡ (0, 1, 0), is 62 cm⁻¹, moving the atoms mostly along c, with 80% of its kinetic energy on Ca and 10% on As.", "A separate calculation of its harmonic spectrum, by frozen waves, found no imaginary mode at its own wavevectors."]}, "run_times": {"this_property": ["Drawing of randomly displaced supercells: 2 s on 4 vCPUs (Intel Xeon).", "r²SCAN single point, 70 runs: from 9 s (80 atoms, 4 k-points) to 34 s (80 atoms, 6 k-points) on 16 vCPUs (AMD EPYC), summing to 15 min.", "r²SCAN single point, 20 runs: from 20 s to 41 s (both of those: 64 atoms, 4 k-points) on 4 vCPUs (AMD EPYC), summing to 9.8 min.", "r²SCAN DFPT permittivity and Born charges with their ground state (16 atoms, 48 k-points, further k-points of its own for the field's response): 12 s on 16 vCPUs (AMD EPYC).", "phono3py and FourPhonon, phonon Boltzmann transport with three-phonon scattering and randomly sampled four-phonon processes, after a fit of force constants to given forces (16 atoms, 490 three-phonon q-points): 8.2 min on 16 vCPUs (AMD EPYC).", "Together these used 6.8 vCPU-hours."]}}